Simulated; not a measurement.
{"title": "The resistivity that dilute Ge adds to Au", "method": "Plane-wave PAW DFT in our DFT code, at 570 eV with a Fermi–Dirac smearing of 0.1 eV. In a small cell of 64 sites, r²SCAN relaxed each defect from one or more shaken starts with no symmetry, and the lowest end was searched for lower electronic and magnetic states in each functional but LAK, which is run without spin, and only where r²SCAN finds no moment. A moment that gains under 0.01 eV is dropped. That form, and up to two within 0.2 eV of it, were then relaxed with their symmetry held in a large cell of 216 sites at the crystal's own lattice, which chose between them. The resistivity is that of a lone defect in the infinite metal, to all orders in the large cell's self-consistent potential (on 4×4×4 k-points), and is averaged over its equivalent sites and orientations. One at.% is one defect for each 100 of the crystal's atoms. PBEsol, RPBE and LAK take the same structure, scaled to their own volume of the crystal. It's the cold, dilute limit, with no phonons, clusters or Kondo effect, and with no spin–orbit coupling unless that is named.", "our tests": "In our r²SCAN tests on about ten symmetric defects in six good metals, a denser mesh or a smearing of 0.04 eV changed the resistivity by at most 2%, and a cell of half the size by at most 4% (or 5% for one very weak scatterer). On 28 impurities' places, about twice as many fresh starts of the same kinds found nothing lower by more than about 0.01 eV, but other kinds of start often did. The functionals' spread is no bound on the error. Where H, B, C, N, O, F, P, S, Cl or Ar stands for a host atom, it was also searched from farther off that site. That found a lower form or pair at about one site in five, as their records say. Other guests had that search only in a few roomy hosts. About 600 of the searched sites also had a wider search in VASP, which led to a still lower form or pair at about 4% of them, so some of the rest probably have one too.", "lab check": "This method passed its lab check on elemental metals. The main method differed from the measured residual resistivities of 67 solutes and vacancies, in 12 elemental metals, by 30% on average, where our limit for passing is 35%. The 6 vacancies were off by a factor of 1.6 on average (5 too high), and the 12 solutes in cobalt by a factor of 1.6 on average (11 too low). The worst was a magnetic solute, too low by a factor of 4.9 in r²SCAN, but within a quarter in three other functionals. The main method differed from 6 less certain values, among them Ru's only two, by a factor of 2.3 on average. We found no measurement for Rh, Ir or a compound.", "host": {"formula": "Au", "structure": "fcc", "space group": "Fm-3m (225)", "a, b and c in r²SCAN, Å": [4.124, 4.124, 4.124]}, "defects": [{"defect": "Ge on the Au site", "the added resistivity in the dilute limit, in µΩ·cm per at.%, as a mean over directions": {"r²SCAN": 5.53, "PBEsol": 5.5, "RPBE": 5.8, "LAK": 5.91}, "the methods' range, as % of their mean": 7, "that resistivity from the small cell, in r²SCAN": {"relaxed": 5.6, "with the host's atoms left on their sites": 5.58, "relaxed, with spin–orbit coupling": 5.7}, "the relaxed defect, in r²SCAN": {"nearest atoms' distances from it, Å (and those of their sites in the perfect crystal)": ["12 Au at 2.91 (2.92)"], "largest move of a host atom, Å": 0.01, "swelling of the crystal at a fixed number of sites, Å³, from the stress": 0.7, "Bader charge, e": 0.5}, "search": {"starts": 1}}], "series": ["The resistivity of Ge in place of an atom in conductors for wiring", "The resistivity of foreign atoms on the Au site of Au"], "structures, in r²SCAN": {"crystal": {"primitive vectors, Å": [[0.0, 2.0622, 2.0622], [2.0622, 0.0, 2.0622], [2.0622, 2.0622, 0.0]], "atoms, Å": ["Au 0 0 0"], "supercell, in primitive vectors": [[6, 0, 0], [0, 6, 0], [0, 0, 6]]}, "Ge on the Au site": {"place in the crystal, Å": [0.0, 0.0, 0.0], "nearest atoms, from there": ["Ge 0 0 0", "Au 2.061 2.061 0", "Au -2.061 -2.061 0", "Au 2.061 0 2.061", "Au 0 -2.061 2.061", "Au -2.061 0 -2.061", "Au 0 2.061 -2.061", "Au 0 2.061 2.061", "Au -2.061 0 2.061", "Au -2.061 2.061 0", "Au 0 -2.061 -2.061", "Au 2.061 0 -2.061", "Au 2.061 -2.061 0", "Au 0 0 4.129", "Au 0 4.129 0", "Au -4.129 0 0", "Au 4.129 0 0", "Au 0 -4.129 0", "Au 0 0 -4.129"]}}, "run_times": ["r²SCAN relaxation of the perfect crystal in our DFT code (1 atoms): 6 s on 8 vCPUs (AMD EPYC).", "r²SCAN relaxations from several starts, without symmetry, in our DFT code (64 atoms): 1,058 s on 16 vCPUs (Intel Xeon).", "r²SCAN search for lower electronic states in our DFT code (64 atoms): 755 s on 16 vCPUs (Intel Xeon).", "PBEsol stresses of the perfect crystal, for its volume, in our DFT code (1 atoms): 8 s on 8 vCPUs (AMD EPYC).", "PBEsol search for lower electronic states in our DFT code (64 atoms): 128 s on 16 vCPUs (AMD EPYC 9R45).", "RPBE stresses of the perfect crystal, for its volume, in our DFT code (1 atoms): 7 s on 8 vCPUs (AMD EPYC).", "RPBE search for lower electronic states in our DFT code (64 atoms): 200 s on 16 vCPUs (Intel Xeon 6975P-C).", "r²SCAN relaxation in our DFT code (216 atoms): 121 s on 16 vCPUs (AMD EPYC 9R45).", "r²SCAN residual resistivity in our DFT code, in which at least one calculation stopped for want of memory: 961 s on 16 vCPUs (Intel Xeon Platinum 8375C).", "r²SCAN residual resistivity in our DFT code (216 atoms): 35 s on one H100.", "PBEsol residual resistivity in our DFT code (216 atoms): 510 s on 16 vCPUs (Intel Xeon 6975P-C).", "RPBE residual resistivity in our DFT code (216 atoms): 690 s on 16 vCPUs (Intel Xeon 6975P-C).", "LAK stresses of the perfect crystal, for its volume, in our DFT code (1 atoms): 8 s on 8 vCPUs (AMD EPYC).", "LAK residual resistivity in our DFT code, in which at least one calculation stopped for want of memory: 188 s on 16 vCPUs (AMD EPYC 9R45).", "LAK residual resistivity in our DFT code (216 atoms): 39 s on one H100.", "r²SCAN residual resistivity in our DFT code, 2 runs (64 atoms): 46 to 50 s each on 16 vCPUs (Intel Xeon 6975P-C).", "r²SCAN+SOC residual resistivity in our DFT code (64 atoms): 583 s on 16 vCPUs (AMD EPYC 9755).", "r²SCAN single point on the perfect supercell in our DFT code, 2 runs (64 to 216 atoms): 9 to 58 s each on 16 vCPUs (AMD EPYC).", "PBEsol single point on the perfect supercell in our DFT code (216 atoms): 45 s on 16 vCPUs (AMD EPYC).", "RPBE single point on the perfect supercell in our DFT code (216 atoms): 45 s on 16 vCPUs (AMD EPYC).", "r²SCAN stresses of the perfect crystal, for its volume, in our DFT code (1 atoms): 6 s on 8 vCPUs (AMD EPYC)."]}